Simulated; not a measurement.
{"formula": "Cs2CrUO6(IO3)2", "space_group": "P2_1/c", "property": "electric field gradients and quadrupole couplings", "method": {"name": "r²SCAN", "program": "dft", "known_error": "In our tests on 74 crystals, 83 quadrupole couplings of various elements lay typically 10% from the measured ones, and within 25% four times in five, though small ones can be far off."}, "notes": ["The gradients are for atoms at rest. Vzz is the tensor's principal value of largest size. A coupling is the size of eQVzz/h, for the isotope's tabulated quadrupole moment Q (Stone, IAEA, INDC(NDS)-0833, 2021). A site's number counts its element's sites in the structure's order. The gradients are calculated with harder PAW data than usual, which can change the gradients at elements other than U by about a tenth.", "Spin–orbit coupling is left out, which can move the gradients at and beside U and I. In our tests it moved some heavy elements' by next to nothing, and Bi's in Bi₂Se₃ by over half.", "The remaining notes are on the crystal's structure and ground state.", "Where empty 5f levels set the gap, that in r²SCAN can be far narrower than a hybrid functional's, and we haven't tested it against measurement.", "With spin–orbit coupling a gap in r²SCAN is usually too narrow, so it needn't be nearer the real one than the gap without."], "caution": "The crystal's structure or ground state is in some doubt; see the notes after the results.", "structure": {"cell": {"a": 7.435, "b": 8.247, "c": 23.356, "beta": 107.82}, "sites": [["Cs", "4e", 0.0451, 0.1103, 0.3208], ["Cs", "4e", 0.3018, 0.6178, 0.0464], ["Cr", "4e", 0.2171, 0.113, 0.9804], ["U", "4e", 0.1279, 0.1542, 0.1329], ["I", "4e", 0.383, 0.6674, 0.3855], ["I", "4e", 0.4771, 0.1833, 0.7762], ["O", "4e", 0.0775, 0.2387, 0.4538], ["O", "4e", 0.0817, 0.1462, 0.6012], ["O", "4e", 0.1357, 0.5602, 0.4423], ["O", "4e", 0.1458, 0.6784, 0.3301], ["O", "4e", 0.1712, 0.5491, 0.6632], ["O", "4e", 0.2355, 0.2415, 0.7292], ["O", "4e", 0.2455, 0.4121, 0.5542], ["O", "4e", 0.3876, 0.634, 0.9167], ["O", "4e", 0.4093, 0.1362, 0.842], ["O", "4e", 0.4145, 0.6226, 0.2017], ["O", "4e", 0.4188, 0.151, 0.9729], ["O", "4e", 0.4711, 0.2076, 0.1642]], "relaxed_in": "r²SCAN", "starting_structure": "a measured one from the Crystallography Open Database"}, "values": {"sites": {"Cs1": {"Vzz_1e21_V_per_m2": -6.08, "asymmetry": 0.48, "isotope": "133Cs", "quadrupole_coupling_size_MHz": 0.504, "highest_NQR_line_MHz": 0.105}, "Cs2": {"Vzz_1e21_V_per_m2": 5.75, "asymmetry": 0.53, "isotope": "133Cs", "quadrupole_coupling_size_MHz": 0.477, "highest_NQR_line_MHz": 0.099}, "Cr": {"Vzz_1e21_V_per_m2": -1.31, "asymmetry": 0.49, "isotope": "53Cr", "quadrupole_coupling_size_MHz": 4.74, "highest_NQR_line_MHz": 2.46}, "U": {"Vzz_1e21_V_per_m2": 90.0, "asymmetry": 0.32, "Vzz_axis": "towards a neighbouring O"}, "I1": {"Vzz_1e21_V_per_m2": -56.9, "asymmetry": 0.17, "isotope": "127I", "quadrupole_coupling_size_MHz": 947, "highest_NQR_line_MHz": 282}, "I2": {"Vzz_1e21_V_per_m2": -57.0, "asymmetry": 0.36, "isotope": "127I", "quadrupole_coupling_size_MHz": 949, "highest_NQR_line_MHz": 278}, "O1": {"Vzz_1e21_V_per_m2": -3.28, "asymmetry": 0.33, "isotope": "17O", "quadrupole_coupling_size_MHz": 2.03, "highest_NQR_line_MHz": 0.597}, "O2": {"Vzz_1e21_V_per_m2": 1.1, "asymmetry": 0.29, "isotope": "17O", "quadrupole_coupling_size_MHz": 0.683, "highest_NQR_line_MHz": 0.202}, "O3": {"Vzz_1e21_V_per_m2": 4.15, "asymmetry": 0.36, "isotope": "17O", "quadrupole_coupling_size_MHz": 2.57, "highest_NQR_line_MHz": 0.752}, "O4": {"Vzz_1e21_V_per_m2": 13.8, "asymmetry": 0.26, "isotope": "17O", "quadrupole_coupling_size_MHz": 8.56, "highest_NQR_line_MHz": 2.53}, "O5": {"Vzz_1e21_V_per_m2": 1.45, "asymmetry": 0.61, "isotope": "17O", "quadrupole_coupling_size_MHz": 0.9, "highest_NQR_line_MHz": 0.254}, "O6": {"Vzz_1e21_V_per_m2": 13.0, "asymmetry": 0.1, "isotope": "17O", "quadrupole_coupling_size_MHz": 8.03, "highest_NQR_line_MHz": 2.4}, "O7": {"Vzz_1e21_V_per_m2": 4.2, "asymmetry": 0.61, "isotope": "17O", "quadrupole_coupling_size_MHz": 2.6, "highest_NQR_line_MHz": 0.733}, "O8": {"Vzz_1e21_V_per_m2": 13.9, "asymmetry": 0.08, "isotope": "17O", "quadrupole_coupling_size_MHz": 8.58, "highest_NQR_line_MHz": 2.57}, "O9": {"Vzz_1e21_V_per_m2": 14.4, "asymmetry": 0.05, "isotope": "17O", "quadrupole_coupling_size_MHz": 8.89, "highest_NQR_line_MHz": 2.66}, "O10": {"Vzz_1e21_V_per_m2": 14.2, "asymmetry": 0.16, "isotope": "17O", "quadrupole_coupling_size_MHz": 8.81, "highest_NQR_line_MHz": 2.63}, "O11": {"Vzz_1e21_V_per_m2": -3.71, "asymmetry": 0.2, "isotope": "17O", "quadrupole_coupling_size_MHz": 2.3, "highest_NQR_line_MHz": 0.685}, "O12": {"Vzz_1e21_V_per_m2": 13.9, "asymmetry": 0.29, "isotope": "17O", "quadrupole_coupling_size_MHz": 8.6, "highest_NQR_line_MHz": 2.54}}}, "ground_state": {"method": "r²SCAN", "program": "dft", "energy_above_hull_meV_per_atom": 0, "magnetic_order": "none"}, "notes_on_the_results": {"notes": ["The remaining notes are on the crystal's structure and ground state.", "The ground state's band edges weren't searched for again with spin–orbit coupling, so its gap with that may be too wide."]}, "run_times": {"this_property": ["r²SCAN single point with electric field gradients (72 atoms, 32 k-points, 800 eV cutoff): 20 min on 16 vCPUs (Intel Xeon)."]}}